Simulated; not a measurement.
{"formula": "LiTl2VCl6", "space_group": "C2/m", "property": "refractive index and optical absorption", "method": {"name": "r²SCAN+U+rVV10 by independent particles, moved to HSE06's gap, without excitons, local fields, phonons or spin–orbit coupling", "program": "dft", "known_error": "We have no test on magnets, and in our tests on 54 other crystals with direct gaps over 1.2 eV, it missed the refractive index measured below the gap by 3% on average."}, "notes": ["In a magnet one shift for all transitions is crude, and those within an ion's own shell, which colour many such crystals, are missing. If p, d or f levels of Tl form a band edge, spin–orbit coupling mixes them, which can brighten a weak or forbidden transition, though not one that parity forbids, and can shrink the spread between polarisations.", "The onsets share the error of HSE06's gap. In our tests on 44 magnetic insulators of 3d metals, HSE06 missed the measured gap, mostly an edge of absorption, by 0.7 eV on average, and was usually too wide.", "The remaining notes are on the crystal's structure and ground state.", "In our tests on five chlorides and bromides, the gap in r²SCAN with a U was up to 1.5 eV too narrow.", "r²SCAN+U+rVV10 can choose the wrong magnetic order, or give one to a crystal that really has none.", "With a U, an order of the d orbitals can distort a crystal far more than it really does."], "caution": "Some of these results are doubtful; see the notes after them.", "values": {"refractive_index_at_long_wavelengths": 1.95, "electronic_permittivity": 3.82, "refractive_index_at_589_nm": 2.0, "refractive_index_at_589_nm_by_polarisation": {"at 23° from c": 1.98, "at 24° from a": 2.01, "along b": 2.02}, "birefringence_at_long_wavelengths": 0.034, "birefringence_at_589_nm": 0.041, "abbe_number": 25, "onset_of_direct_absorption_at_1_per_μm_eV": 3.09, "onset_above_band_gap_eV": 0.25, "onset_of_direct_absorption_at_10_per_μm_eV": 4.15, "direct_absorption_at_589_nm_per_μm": 0, "efficiency_of_an_ideal_solar_cell_0.5_μm_thick_by_direct_absorption_percent": 0.9}, "structure": {"cell": {"a": 11.866, "b": 6.82, "c": 5.924, "beta": 90.27}, "sites": [["Li", "2a", 0, 0, 0], ["Tl", "4i", 0.3318, 0, 0.7224], ["V", "2c", 0, 0, 0.5], ["Cl", "4i", 0.1633, 0, 0.2639], ["Cl", "8j", 0.0811, 0.2452, 0.7354]], "relaxed_in": "r²SCAN+U+rVV10 (U = 1 eV on V)", "starting_structure": "a calculated one, made by putting other elements into a structure from the Materials Project or the Crystallography Open Database and relaxing it with the learned potential PET-OMat"}, "ground_state": {"method": "r²SCAN+U+rVV10", "program": "dft", "energy_above_hull_meV_per_atom": 0, "magnetic_order": "antiferromagnetic"}, "notes_on_the_results": {"notes": ["Every transition is moved up by 1.36 eV, which makes the least direct gap 2.97 eV, as in HSE06. The band gap in HSE06 is 2.84 eV, and without phonons nothing is absorbed between the two.", "The transition across r²SCAN+U+rVV10's least direct gap is forbidden or nearly so: its Kane energy 2|p|²/m is under 0.01 eV. The first transition at that point whose mean Kane energy is 1 eV or more lies 3.00 eV higher.", "Some polarisation reaches 1 per μm at 3.05 eV, but from 3.15 to 3.77 eV none does, and only at 3.95 eV do they all. The first polarisation lies along b and the last at 34° from c, 90° apart. In between, the strongest absorption falls back to 0.00 per μm, at 3.30 eV.", "Up to 10 eV, the mean ε₂, smoothed by 0.1 eV, has peaks of 1.0 at 4.2 eV and 6.8 at 7.7 eV.", "Sunlight (AM1.5G) offers 2.8 mA/cm² above the band gap of 2.84 eV, of which a film 500 nm thick on a mirror, with no reflection at its front, absorbs 0.4 by direct transitions. With only the radiative loss of a perfect absorber with that gap, a film's efficiency would be 0.9%.", "A weaker band lies below the main absorption, and the onset at 1 per μm may be either's.", "The remaining notes are on the crystal's structure and ground state.", "The crystal's structure is within 0.1 Å of space group P-3m1.", "The crystal's relaxation began in space group P-3m1 with 10 atoms in the primitive cell, and didn't keep that symmetry."]}, "run_times": {"this_property": ["HSE06 single point with band energies (20 atoms, 18 k-points, bands at 5 k-points, spin-polarised): 2.5 min on 16 vCPUs (Intel Xeon).", "r²SCAN+U+rVV10 single point with independent-particle optics (20 atoms, 96 k-points, 48-point k-mesh for the optics, 182 bands, k·p interpolation between the k-points, spin-polarised): 53 s on 16 vCPUs (AMD EPYC).", "r²SCAN+U+rVV10 single point with independent-particle optics (20 atoms, 96 k-points, 1 k-point for the optics, 45 empty bands, spin-polarised): 2.2 min on 16 vCPUs (Intel Xeon).", "Together these used 89 vCPU-minutes."]}}